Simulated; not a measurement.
{"formula": "NiIr", "space_group": "C2/m", "property": "orbital make-up of the electronic states", "method": {"name": "r²SCAN, with Löwdin's projections of the states", "program": "our DFT code", "known_error": "In our tests on 61 crystals, our DFT code and VASP agreed within 0.05 eV on a centre and 1 point on a share nine times in ten, but another choice of orbitals often changes a share by 10 to 60% of itself, and typically moves a centre by 0.1 eV, or by 0.3 for an early metal's d and 0.7 for a metal's p."}, "notes": ["Our DFT code projects the states on free atoms' orbitals, made orthogonal by Löwdin's method, and our own script averages over energy, so counts and shares are approximate.", "A shell's centre is the mean energy of the middle 80% of its filled states, over all its element's atoms, and its marks are the means around their 10% and 90% points. Its count includes its share of the bonds, so a formally empty shell has one too.", "Energies are from the Fermi level, and states are counted down to −12 eV. A shell may have gaps between its marks, so its centre is a mean and needn't be a level. Weight in a distant band can pull a mark far out, and the centre too.", "Densities of states are of both spins, and are converged to about 5%, except beside narrow peaks and in dips. Those at the Fermi level are averaged over about 0.1 eV, so beside a steep edge they take in its tail.", "The rest of the states lies in shells that aren't named, such as most elements' outer s, or in no orbital, as between the atoms. Most metals' empty p shells aren't projected on, so their neighbours' counts and shares take in part of that weight.", "These states are calculated without spin–orbit coupling, which would split Ir 5d."], "caution": "The crystal's structure or ground state is in some doubt; see the notes after the results.", "values": {"filled_shells": {"Ni 3d": {"electrons_per_atom": 8.7, "centre_eV": -2.16, "lower_mark_eV": -4.5, "upper_mark_eV": -0.6}, "Ir 5d": {"electrons_per_atom": 7.9, "centre_eV": -3.88, "lower_mark_eV": -6.5, "upper_mark_eV": -0.9}}, "states_at_the_fermi_level_per_eV_per_atom": 1.01, "mean_states_per_eV_per_atom_in_ranges_from_the_fermi_level": {"−1.5 to 0 eV": 1.43, "−0.3 to 0 eV": 1.15, "0 to 0.3 eV": 1.12, "0 to 1.5 eV": 0.85}, "shares_at_the_fermi_level_percent": {"Ni 3d": 52, "Ir 5d": 42, "the rest": 7}, "states_at_the_fermi_level_per_eV_per_atom_of_its_element": {"Ni 3d": 1.04, "Ir 5d": 0.85}}, "structure": {"cell": {"a": 9.472, "b": 2.696, "c": 4.396, "beta": 116.8}, "sites": [["Ni", "4i", 0.1273, 0, 0.2993], ["Ir", "4i", 0.3769, 0, 0.1997]], "relaxed_in": "r²SCAN", "starting_structure": "a calculated one from the Alexandria database"}, "ground_state": {"method": "r²SCAN", "program": "our DFT code", "energy_above_hull_meV_per_atom": 52, "magnetic_order": "antiferromagnetic"}, "notes_on_the_results": {"notes": ["Within 1.5 eV of the Fermi level the density of states, per eV and atom and averaged over about 0.1 eV, is highest (1.78) at −0.75 eV. Within 1.5 eV of the Fermi level it is lowest (0.36) at the upper end of that range.", "The remaining notes are on the crystal's structure and ground state.", "The crystal lies 52 meV per atom above another structure of this formula, one from Alexandria in space group I4_1/amd.", "DFT often gives a metal weak moments that the real one lacks, so this one's may not be real."]}, "run_times": {"this_property": ["Our DFT code, r²SCAN single point with density of states (8 atoms, 14×14×14 k-mesh, 25×25×25 k-mesh for the density of states, spin-polarised): 4.5 min on 16 vCPUs (AMD EPYC)."]}}